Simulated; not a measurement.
{"formula": "YIn2Sn2", "space_group": "Cmcm", "property": "optical response and colour of a metal", "method": {"name": "r²SCAN", "program": "dft", "known_error": "In our tests on 21 metals, its reflectance near 633 nm missed the measured one by 4 percentage points in the median, but by 19 to 28 in copper, TiN and AuAl₂, and in an earlier test by 38 in VN."}, "notes": ["The spectrum is that of independent particles, without local fields or spin–orbit coupling. The free electrons' damping isn't calculated, but taken as 0.1 eV. The transitions between bands are smeared by 0.1 eV, and their lifetimes, which would smooth peaks and dips, are left out.", "A reflectance is a flat surface's at normal incidence, and the colour is that of its mirror reflection in daylight. They and ε are means over polarisations. The film is free-standing and has that mean ε, and the sunlight is AM1.5G. The sphere is far smaller than the wavelength, and a value for a range is a mean over photon energy.", "The lowest plasmon is taken as the first energy at which ε₁ rises through zero with an ε₂ under 2, or under 5 if that zero is sharp. The strongest peak of energy loss can lie far higher. Over 8 eV ε₁ often grazes zero, so the plasmon can be many eV wide, and another zero could have counted. Its energy hasn't been tested against measurement.", "The remaining notes are on the crystal's structure and ground state.", "r²SCAN puts grey tin, the reference for Sn, about 0.1 eV per atom too far below white tin, the metal (against the real difference in Mehl et al., arXiv:2010.07168). So a metal's formation energy can be about 0.1 eV too high for each Sn atom, as our fit to measured intermetallics also finds, with a wide scatter. That changes its energy above the hull only where elemental Sn is a competing phase."], "values": {"unscreened_plasma_energy_of_free_electrons_eV": 5.65, "least_unscreened_plasma_energy_over_polarisations_eV": 4.26, "polarisation_of_plasmon_and_onset": "along a", "lowest_plasmon_eV": 12.92, "interband_onset_eV": null, "reflectance_percent": {"450 nm": 73, "550 nm": 72, "633 nm": 73, "650 nm": 74}, "permittivity_at_633_nm": {"ε1": -19, "ε2": 25}, "interband_ε2": {"0.5 eV": 118, "0.75 eV": 77, "1 eV": 53, "1.25 eV": 41, "1.5 eV": 38, "2 eV": 24, "3 eV": 12, "5 eV": 4.4}, "plasmonic_quality_−ε1/ε2_at_633_nm": 0.74, "colour_CIELAB": {"L*": 88, "a*": 0, "b*": 0, "C*": 0}, "sunlight_absorbed_by_an_opaque_piece_percent": 25, "daylight_through_a_10_nm_film_percent": 16, "width_of_hyperbolic_range_eV": 0.0, "absorption_of_a_small_sphere_in_water_um2_per_um3": {"400 to 700 nm": 11, "700 to 1350 nm": 2.7}, "mean_interband_ε2_from_800_to_2500_nm": 60}, "structure": {"cell": {"a": 4.383, "b": 27, "c": 4.395}, "sites": [["Y", "4c", 0, 0.1564, 0.25], ["In", "4c", 0, 0.5484, 0.25], ["In", "4c", 0, 0.9454, 0.25], ["Sn", "4c", 0, 0.358, 0.25], ["Sn", "4c", 0, 0.7501, 0.25]], "relaxed_in": "r²SCAN", "starting_structure": "a calculated one from the Alexandria database"}, "ground_state": {"method": "r²SCAN", "program": "dft", "energy_above_hull_meV_per_atom": 77, "magnetic_order": "none"}, "notes_on_the_results": {"notes": ["The free electrons' plasma energy is 5.65 eV (6.4 along a, 4.3 along b and 6.1 along c). The plasmon is given for light polarised along a, where the crystal conducts best. With the transitions between bands, the lowest plasmon lies at 12.92 eV, where that polarisation's ε₁ rises through zero and ε₂, with the free electrons' part, is 0.15.", "For light polarised along a, the ε₂ of the transitions between bands is already over 1 at 0.3 eV, the lowest energy that is looked at, so no onset is given. A clear window, in which it stays under 1 just above the plasmon, is looked for only where the plasmon lies under 5 eV.", "At 633 nm, depending on the polarisation, it reflects 73% along a, 75% along b and 72% along c, a contrast of 3 points.", "The absorption of a small sphere of it in water has no strong, clear peak between 0.5 and 5 eV, but rises to 97 μm² per μm³ by 5 eV. The sphere's plasmon needs ε₁ near −3.5 and a small ε₂."]}, "run_times": {"this_property": ["r²SCAN single point with independent-particle optics (10 atoms, 240 k-points, 150 bands, k·p interpolation between the k-points): 3.9 min on 4 vCPUs (Intel Xeon)."]}}